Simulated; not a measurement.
{"formula": "La2PdAu", "space_group": "P2_1/m", "property": "Mössbauer parameters", "of": {"nucleus": "197Au"}, "method": {"name": "r²SCAN", "program": "dft", "known_error": "Those of linear gold(I) were 11 to 38% too small, and those of square-planar gold(III) up to 1.9 mm/s off, most of all where the measured one is near zero."}, "notes": ["Spin–orbit coupling is left out, which can move the gradients at and beside Au. In our tests it moved some heavy elements' by next to nothing, and Bi's in Bi₂Se₃ by over half.", "The line was fitted to shifts from −1.47 to +2.45 mm/s, so one outside that range may be further off."], "values": {"sites": {"Au": {"isomer_shift_mm_per_s": null, "quadrupole_splitting_mm_per_s": 1.88, "Vzz_1e21_V_per_m2": 17.7, "asymmetry": 0.06, "Vzz_axis": "along c"}}}, "structure": {"cell": {"a": 6.075, "b": 4.684, "c": 7.996, "beta": 110.05}, "sites": [["La", "2e", 0.2266, 0.25, 0.4356], ["La", "2e", 0.2342, 0.25, 0.9275], ["Pd", "2e", 0.6738, 0.25, 0.2943], ["Au", "2e", 0.6764, 0.25, 0.7932]], "relaxed_in": "r²SCAN", "starting_structure": "a calculated one from the Alexandria database"}, "ground_state": {"method": "r²SCAN", "program": "dft", "energy_above_hull_meV_per_atom": 8, "magnetic_order": "none"}, "notes_on_the_results": {"notes": ["The parameters are for atoms at rest. Velocities are for the γ ray of 77.3 keV. The splitting has the sign of eQVzz, for the ground level's tabulated quadrupole moment Q of +547 mb (Stone, IAEA, INDC(NDS)-0833, 2021).", "At Au the isomer shift comes out as +7.45 mm/s.", "By Löwdin's projections in the DFT code, Au's d orbitals hold 9.56 electrons, and dxy + dx²−y² − (dxz + dyz)/2 − dz² is −0.01, with z along the axis of Vzz. These counts move charge from anions to cations, so they compare only between sites with like neighbours, and to about 0.03 electron. A positive imbalance makes Vzz more positive, but uneven p orbitals, which aren't counted, often outweigh it.", "The isomer shift is against a source in Pt, from the density at the nucleus by a straight line that is fitted to the measured shifts of 12 sites. It misses those by nearly a fifth of their range, so the shift isn't given as a value."]}, "run_times": {"this_property": ["r²SCAN single point with electric field gradients (8 atoms, 1,848 k-points): 46 s on 16 vCPUs (Intel Xeon).", "r²SCAN single point with electric field gradients on a coarser k-mesh as a check (8 atoms, 864 k-points): 80 s on 4 vCPUs (Intel Xeon).", "r²SCAN single point (8 atoms, 420 k-points): 18 s on 16 vCPUs (AMD EPYC).", "Together these used 22 vCPU-minutes."]}}